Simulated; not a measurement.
{"what": "The passage of one W atom through monolayer 1H-MoS₂ with Nb in place of one Mo.", "series": ["Metals through monolayer 1H-MoS₂ with Nb in place of one Mo (the metal changes)", "W through openings in monolayer 1H-MoS₂ (the opening changes)"], "method": "Plane-wave PAW DFT in our DFT code, with a smooth cutoff about 450 eV, Gaussian smearing of 0.01 eV, a dipole correction and a search for lower electronic states at each minimum and top. Structures, and every value that names no other method, are from r²SCAN+rVV10 on Γ alone, at its own lattice constant. The values of HSE06+rVV10, rev-vdW-DF2, RPBE are single points at those structures, and not their own minima or saddles. HSE06's rVV10 has our DFT code's own fitted damping. RPBE has no dispersion. Each value under energies includes the change that r²SCAN+rVV10 gave on a Γ-centred 3×3 k-mesh. The periodic cell is neutral, with one guest, and the sheet free-standing, with no substrate, metal film or field. Energies are static, with no zero-point or thermal terms, and with collinear spin and no spin–orbit coupling.", "search": "The learned potential PET-MAD-S 1.6 proposed the structures: it dropped the atom on up to ten spots of each face (or of one, where they're alike) and put it at 16 random places in the sheet, all within 2.4 Å of the defect's middle, and relaxed 12 ways through, of which 3 had their minima relaxed in DFT. The minima and tops given here were then relaxed in r²SCAN+rVV10, with every atom free and the cell fixed, the tops by a climbing elastic band. The atom was also dropped into the widest channel in r²SCAN+rVV10 itself. The path is the lowest over all those hops, which may be joined through copies by symmetry. Hops that looked far lower than the highest weren't climbed. No path was tried on which the atom stays behind in place of one of the sheet's, so a lower route may exist. Bands were split at their relaxed dips, which then count as stops.", "lab_check": "The barriers are unchecked, as we found no measured one for a metal's passage through a known opening. Against related measurements, mostly on supported sheets or bulk crystals, r²SCAN+rVV10 missed two of our marks. Taking a top under the free atom's energy plus 0.3 eV as passable, it gave 4 of 5 reported outcomes (3 of them inferred with DFT's help), but not the only one that was blocked, Au at bilayer silica. For K on graphene it gave a binding 46% (0.46 eV) stronger, and a height just over 7% lower, than those on graphite, against marks of 25% and 7%. It met our marks on 6 bond lengths in graphene's holes (1.2% off on average; 4 are EXAFS fits of N-doped carbon powders) and on adatoms' sites and magnetism (5 of 6 right, but not Co's site).", "known_errors": "The search can miss a lower path or minimum. A second one, with other random starts and twice the effort, moved 5 of 58 random cases' barriers by over 0.1 eV: one down by 0.4 eV (53%), and four up by 8 to 14%. Another learned potential led DFT to a barrier over 0.1 eV lower in 2 of 27 (by 4 to 5%), and to such a deeper minimum in 1 of 28 (by 7% of its binding). Cells about twice as large moved 10 barriers by 0.05 eV on average (1.5% of their mean, but 45% of the smallest), and their binding energies by up to 7%, though the cases that depend most on the k-mesh weren't among them. In 4 cases VASP, on the same structures, differed by up to 0.02 eV in the barrier (at most 8%) and up to 0.13 eV in the binding energy (29% of that one).", "definitions": "A minimum counts if the guest has pulled none of the sheet's atoms from its place and lies within 3.2 Å of the defect's axis, or else only where no other was found. A landing is the lowest such one that an atom dropped from that side relaxed into, which can lie within the sheet, or at which the proposed paths stopped at over 2.1 Å from the middle on that side, if the way from there has the same top. A barrier is the path's top over that landing, so it leaves out the energy to get away again afterwards. The binding energy is the free atom's and the empty sheet's, less that of the deepest minimum that counts, which needn't lie on the path. A height is over the sheet's middle plane, as that lies about the atom. The solid metal is bcc W.", "empty_sheet": {"cell": "Mo26S54Nb1", "unstrained_lattice_constant_A": 3.172, "faces_are_alike": true, "widest_straight_channel_radius_to_the_nuclei_A": 1.82, "cell_moment_muB": {"r²SCAN+rVV10": 1.0, "HSE06+rVV10": 1.0, "rev-vdW-DF2": 1.0, "RPBE": 1.0}, "highest_filled_and_lowest_empty_level_from_the_upper_vacuum_eV": {"r²SCAN+rVV10": [-6.12, -5.98], "HSE06+rVV10": [-6.37, -6.03]}, "about": "This is the lowest form that was found from starts near the plain cut. One whose atoms have hopped to other sites could be lower.", "largest_move_as_the_opening_relaxed_A": 0.05}, "free_atom_moment_muB": {"r²SCAN+rVV10": 6.0, "HSE06+rVV10": 6.0, "rev-vdW-DF2": 6.0, "RPBE": 6.0}, "outcome": "A trap lies on the path, out of which the atom has to climb about 3.4 eV in r²SCAN+rVV10, more than the barrier from above. In r²SCAN+rVV10 the cell's moment is 5 μB at the upper landing and 1 at the top, so the barrier assumes that the spin changes freely on the way.", "energies": {"barrier_from_above_eV": {"r²SCAN+rVV10": 1.57, "HSE06+rVV10": 1.28, "rev-vdW-DF2": 1.31, "RPBE": 1.72}, "binding_energy_eV": {"r²SCAN+rVV10": 4.13, "HSE06+rVV10": 4.27, "rev-vdW-DF2": 4.61, "RPBE": 3.48}, "top_over_the_free_atom_eV": {"r²SCAN+rVV10": -1.52, "HSE06+rVV10": -2.0, "rev-vdW-DF2": -2.05, "RPBE": -0.78}, "top_over_the_deepest_minimum_eV": {"r²SCAN+rVV10": 2.61, "HSE06+rVV10": 2.27, "rev-vdW-DF2": 2.56, "RPBE": 2.7}, "deepest_minimum_over_the_solid_metal_eV": {"r²SCAN+rVV10": 4.23}, "top_over_the_solid_metal_eV": {"r²SCAN+rVV10": 6.83}, "deepest_minimum_over_an_adatom_on_the_perfect_sheet_eV": {"r²SCAN+rVV10": -2.21, "HSE06+rVV10": -2.43, "rev-vdW-DF2": -2.48, "RPBE": -2.17}, "top_over_an_adatom_on_the_perfect_sheet_eV": {"r²SCAN+rVV10": 0.4, "HSE06+rVV10": -0.16, "rev-vdW-DF2": 0.08, "RPBE": 0.53}}, "landing_from_above": {"nearest_neighbours_A": {"S": [2.29, 2.38, 2.38], "Nb": [2.92]}, "guest_hirshfeld_moment_muB": 3.3, "guest_bader_charge_e": 0.9, "largest_move_of_a_sheet_atom_A": 0.14, "cell_moment_muB": {"r²SCAN+rVV10": 5.0, "HSE06+rVV10": 5.0, "rev-vdW-DF2": 5.0, "RPBE": 5.0}, "highest_filled_and_lowest_empty_level_from_the_upper_vacuum_eV": {"r²SCAN+rVV10": [-5.0, -4.54], "HSE06+rVV10": [-5.22, -4.27]}}, "top_of_the_path": {"nearest_neighbours_A": {"S": [2.25, 2.38, 2.39, 2.47, 2.86], "Mo": [2.38, 2.39, 2.59], "Nb": [3.26]}, "guest_hirshfeld_moment_muB": 0.06, "guest_bader_charge_e": 1.21, "sheet_bonds_opened": ["Mo–S from 2.40 to 3.78 Å"], "largest_move_of_a_sheet_atom_A": 0.8, "cell_moment_muB": {"r²SCAN+rVV10": 1.0, "HSE06+rVV10": 1.0, "rev-vdW-DF2": 1.0, "RPBE": 1.0}, "highest_filled_and_lowest_empty_level_from_the_upper_vacuum_eV": {"r²SCAN+rVV10": [-5.87, -5.31], "HSE06+rVV10": [-6.15, -5.15]}, "energy_of_bending_the_sheet_alone_eV": 6.83}, "lower_minimum_with_an_atom_of_the_sheet_out_of_its_place": {"under_the_deepest_that_counts_eV": 0.77, "from_the_axis_A": 2.75, "nearest_neighbours_A": {"S": [2.13, 2.43, 2.43], "Mo": [2.6, 2.6], "Nb": [3.25]}, "sheet_bonds_opened": ["Nb–S from 2.45 to 3.68 Å", "Mo–S from 2.40 to 4.23 Å", "Mo–S from 2.40 to 4.23 Å"]}, "structures": {"about": "Cartesian positions in Å, from r²SCAN+rVV10, of the guest and of 24 of the sheet's atoms about its way.", "cell": [[14.276, 8.242, 0.0], [-14.276, 8.242, 0.0], [0.0, 0.0, 17.0]], "empty": ["Mo 3.20 -0.01 0.00", "Mo -4.76 2.75 0.00", "S -3.17 1.83 1.55", "S -3.17 1.83 -1.55", "Nb 0.00 0.00 0.00", "S 1.63 -0.94 1.56", "S 1.63 -0.94 -1.56", "Mo -1.59 2.78 0.00", "S 0.00 1.88 1.56", "S 0.00 1.88 -1.56", "Mo 1.59 2.78 0.00", "Mo 0.00 -5.49 0.00", "Mo -1.61 -2.77 0.00", "S 0.00 -3.66 1.55", "S 0.00 -3.66 -1.55", "Mo 1.61 -2.77 0.00", "Mo -4.78 -2.76 0.00", "S -3.19 -3.68 1.55", "S -3.19 -3.68 -1.55", "S -4.78 -0.92 1.55", "S -4.78 -0.92 -1.55", "Mo -3.20 -0.01 0.00", "S -1.63 -0.94 1.56", "S -1.63 -0.94 -1.56"], "landing_from_above": ["W -0.07 -0.05 2.95", "Mo 3.21 0.01 0.01", "Mo -4.77 2.75 0.00", "S -3.19 1.85 1.57", "S -3.17 1.83 -1.54", "Nb -0.01 0.00 0.03", "S 1.69 -0.97 1.65", "S 1.61 -0.93 -1.53", "Mo -1.61 2.78 0.02", "S 0.00 1.95 1.65", "S 0.00 1.86 -1.53", "Mo 1.61 2.78 0.01", "Mo 0.00 -5.50 0.00", "Mo -1.59 -2.78 0.02", "S 0.01 -3.69 1.57", "S 0.00 -3.66 -1.54", "Mo 1.60 -2.78 0.02", "Mo -4.76 -2.75 0.00", "S -3.20 -3.70 1.56", "S -3.17 -3.67 -1.55", "S -4.80 -0.92 1.56", "S -4.76 -0.91 -1.55", "Mo -3.21 0.02 0.02", "S -1.72 -0.99 1.67", "S -1.62 -0.93 -1.53"], "top_of_the_path": ["W -2.75 -1.70 0.69", "Mo 3.15 -0.04 0.02", "Mo -4.80 2.91 0.01", "S -3.25 2.26 1.73", "S -3.20 2.06 -1.60", "Nb -0.02 0.02 0.19", "S 1.63 -1.03 1.61", "S 1.52 -0.92 -1.51", "Mo -1.63 2.89 0.05", "S 0.00 1.99 1.64", "S -0.05 1.82 -1.47", "Mo 1.57 2.77 0.02", "Mo 0.14 -5.65 -0.16", "Mo -1.25 -3.28 -0.27", "S 0.15 -3.87 1.47", "S 0.30 -3.83 -1.88", "Mo 1.64 -2.84 -0.06", "Mo -4.98 -2.90 0.14", "S -3.18 -3.83 1.66", "S -3.30 -3.72 -1.49", "S -4.82 -0.86 1.75", "S -4.68 -0.92 -1.27", "Mo -3.26 0.58 0.17", "S -1.63 -0.42 2.17", "S -1.68 -0.94 -1.30"]}, "notes_on_the_results": {"doubts": ["The path crosses the sheet about 3.6 Å from the defect's middle, and so beside the opening."]}, "run_times": ["relaxation with r²SCAN+rVV10 in our DFT code (3 atoms): 6 s on 8 vCPUs (AMD EPYC).", "starting structures, relaxed by the learned potential PET-MAD-S 1.6 (81 atoms): 45 s on 4 vCPUs (AMD EPYC).", "r²SCAN+rVV10 relaxations in our DFT code, with searches for lower electronic states, 28 runs (81 to 82 atoms): 137 to 667 s each on 16 vCPUs (AMD EPYC, Intel Xeon).", "a search for resting places and paths, by the learned potential PET-MAD-S 1.6 (82 atoms): 4,707 s on 8 vCPUs (AMD EPYC).", "r²SCAN+rVV10 climbing elastic band in our DFT code, with a search for lower electronic states at its top, 16 runs (82 atoms): 808 to 9,690 s each on 16 vCPUs (AMD EPYC, Intel Xeon).", "single points in our DFT code, with searches for lower electronic states, by r²SCAN+rVV10, rev-vdW-DF2, RPBE, 5 runs (1 to 82 atoms): 36 to 813 s each on 16 vCPUs (AMD EPYC).", "HSE06+rVV10 single point in our DFT code, started from r²SCAN+rVV10's, with searches for lower electronic states, 4 runs (1 to 82 atoms): 16 to 78 s each on one H200.", "HSE06+rVV10 single point in our DFT code, started from r²SCAN+rVV10's, with searches for lower electronic states (82 atoms): 40 s on one H100.", "single points in our DFT code, with searches for lower electronic states, by r²SCAN+rVV10 (81 atoms): 362 s on 16 vCPUs (AMD EPYC).", "r²SCAN+rVV10 relaxation of the solid metal in our DFT code (1 atoms): 9 s on 8 vCPUs (AMD EPYC)."]}